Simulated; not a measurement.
{"formula": "SrSiO3", "space_group": "C2/c", "property": "relaxed structure and ground state", "method": {"name": "PBE+D3", "program": "dft", "in_general": "The crystal is relaxed with density functional theory in a plane-wave PAW code, using PBE+D3, with spin. That is PBE, a GGA functional, with the D3(BJ) correction for dispersion forces. DFT starts from a learned potential's guess (PET-MAD or PET-OMat) where that lies near the starting structure, and from the starting structure too where the guess goes far. A few collinear magnetic orders are tried wherever a moment survives, and the relaxation keeps the starting symmetry unless such an order lowers it. All this is at 0 K, for perfectly ordered crystals, without zero-point energy, spin–orbit coupling or a Hubbard U."}, "values": {"volume_Å3_per_atom": 14.94, "density_g_per_cm3": 3.64, "formation_energy_eV_per_atom": -3.083, "band_gap_eV": 4.74, "least_direct_gap_eV": 4.79, "magnetic_order": "none"}, "structure": {"cell": {"a": 12.34, "b": 7.149, "c": 10.925, "beta": 111.54}, "sites": [["Sr", "4c", 0.25, 0.25, 0], ["Sr", "8f", 0.0867, 0.241, 0.4991], ["Si", "4e", 0, 0.8331, 0.25], ["Si", "8f", 0.1247, 0.4572, 0.2462], ["O", "4e", 0, 0.366, 0.25], ["O", "8f", 0.0475, 0.064, 0.89], ["O", "8f", 0.1081, 0.3091, 0.7482], ["O", "8f", 0.1274, 0.4073, 0.1041], ["O", "8f", 0.2233, 0.4051, 0.3853]], "relaxed_in": "PBE+D3", "starting_structure": "a measured one from the Crystallography Open Database", "before_relaxation": {"space_group": "C2/c", "cell": {"a": 12.333, "b": 7.146, "c": 10.885, "beta": 111.57}, "sites": [["Sr", "4c", 0.25, 0.25, 0], ["Sr", "8f", 0.0873, 0.2396, 0.4992], ["Si", "4e", 0, 0.8319, 0.25], ["Si", "8f", 0.1241, 0.4574, 0.246], ["O", "4e", 0, 0.369, 0.25], ["O", "8f", 0.0468, 0.0658, 0.8888], ["O", "8f", 0.1072, 0.3097, 0.7495], ["O", "8f", 0.1272, 0.4067, 0.1045], ["O", "8f", 0.222, 0.4059, 0.3832]]}}, "measured": ["Measured at 293 K: a = 12.333 Å, b = 7.146 Å, c = 10.885 Å and β = 111.57° (Nishi, Acta Crystallographica C, 1997; COD 2006166). The relaxed volume is 0.5% larger. In the measured cell, the relaxed fractional coordinates put every atom within 0.03 Å of its measured place."], "notes_on_the_results": {"notes": ["Relaxed SrSiO₃: space group C2/c, 30 atoms in the primitive cell, 14.94 Å³ per atom, 3.64 g/cm³", "Neighbours: Sr1 and Sr2 have 8 O at 2.45 to 2.73 Å. Si1 and Si2 have 4 O at 1.60 to 1.69 Å [SiO₄ tetrahedron, angles 105 to 126°]. O1 and O3 have 2 Si at 1.68 to 1.69 Å (134° apart) and 2 Sr at 2.68 to 2.70 Å. O2, O4 and O5 have 1 Si at 1.60 to 1.61 Å and 3 Sr at 2.45 to 2.73 Å. The shortest Si–Si distance is 3.10 Å and Sr–Si 3.33 Å.", "Formation energy: −3.083 eV per atom, from fcc Sr (space group Fm-3m), Si (space group Fd-3m) and O₂ molecules.", "Magnetism: no moments survive from a start with parallel spins.", "Band gap (PBE+D3): 4.74 eV, indirect, from a point near k = (0.08, 0, 0.3) to Γ. At their nearest, the two edges' k-points lie 0.21 Å⁻¹ apart. The least direct gap is 4.79 eV, at Γ. Here k is in the reciprocal axes of the conventional cell."]}, "run_times": {"this_calculation": ["PBE+D3 single point (30 atoms, 24 k-points, spin-polarised): 20 s on 4 vCPUs (AMD EPYC).", "PBE+D3 single point (30 atoms, 96 k-points): 11 s on 16 vCPUs (AMD EPYC).", "PBE+D3 relaxation (30 atoms, 24 k-points, 6 steps): 5 s on 16 vCPUs (AMD EPYC).", "PBE+D3 single point with band energies (30 atoms, 24 k-points, bands at 52 k-points): 11 s on 16 vCPUs (AMD EPYC).", "PBE+D3 single point with band energies, 2 runs (30 atoms, 24 k-points): 15 s (bands at 11 k-points) and 19 s (bands at 16 k-points) on 4 vCPUs (AMD EPYC).", "s-dftd3, D3 dispersion energies at several volumes (30 atoms): 1 s on 4 vCPUs (AMD EPYC).", "Together these used 11 vCPU-minutes."]}}